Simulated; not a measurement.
{"formula": "HfPt8", "space_group": "I4/mmm", "property": "electric field gradients and quadrupole couplings", "method": {"name": "r²SCAN", "program": "dft", "known_error": "These runs use's own PAW data, which differ from the ground state's."}, "notes": ["The gradients are for atoms at rest. Vzz is the tensor's principal value of largest size. A coupling is the size of eQVzz/h, for the isotope's tabulated quadrupole moment Q (Stone, IAEA, INDC(NDS)-0833, 2021). A site's number counts its element's sites in the structure's order.", "Spin–orbit coupling is left out, which can move the gradients at and beside Hf and Pt. In our tests it moved some heavy elements' by next to nothing, and Bi's in Bi₂Se₃ by over half."], "caution": "Some of these results are doubtful; see the notes after them.", "values": {"sites": {"Hf": {"Vzz_1e21_V_per_m2": -2.23, "asymmetry": 0.0, "isotope": "177Hf", "quadrupole_coupling_size_MHz": 182, "highest_NQR_line_MHz": 39.0}, "Pt1": {"Vzz_1e21_V_per_m2": -3.75, "asymmetry": 0.11, "Vzz_axis": "at right angles to c"}, "Pt2": {"Vzz_1e21_V_per_m2": 1.7, "asymmetry": 0.25, "Vzz_axis": "at right angles to c (along its bonds to Hf and Pt)"}}}, "structure": {"cell": {"a": 8.431, "c": 3.96}, "sites": [["Hf", "2a", 0, 0, 0], ["Pt", "8h", 0.3357, 0.3357, 0], ["Pt", "8i", 0.3316, 0, 0]], "relaxed_in": "r²SCAN", "starting_structure": "a calculated one, made by putting other elements into a structure from the Materials Project or the Crystallography Open Database and relaxing it with the learned potential PET-OMat"}, "ground_state": {"method": "r²SCAN", "program": "dft", "energy_above_hull_meV_per_atom": 0, "magnetic_order": "none"}, "notes_on_the_results": {"notes": ["At Pt2, a coarser mesh of k-points changes the gradient by 8%.", "By Löwdin's projections in the DFT code, Pt1's d orbitals hold 8.96 electrons, and dxy + dx²−y² − (dxz + dyz)/2 − dz² is +0.05, with z along the axis of Vzz; Pt2's d orbitals hold 8.96 electrons, and dxy + dx²−y² − (dxz + dyz)/2 − dz² is −0.04, with z along the axis of Vzz. These counts move charge from anions to cations, so they compare only between sites with like neighbours, and to about 0.03 electron. A positive imbalance makes Vzz more positive, but uneven p orbitals, which aren't counted, often outweigh it.", "The gradient at Pt1 and Pt2 is what is left of large parts that cancel.", "At Hf, a coarser mesh of k-points may change the gradient by up to a quarter, or by 0.04 × 10²¹ V/m² where it is small.", "We haven't compared a gradient at Pt1 and Pt2 with measurement, so the known error doesn't cover it."]}, "run_times": {"this_property": ["r²SCAN single point with electric field gradients (9 atoms, 3,000 k-points): 1.8 min on 4 vCPUs (Intel Xeon).", "r²SCAN single point with electric field gradients on a coarser k-mesh as a check (9 atoms, 1,440 k-points): 94 s on 4 vCPUs (Intel Xeon).", "r²SCAN single point (9 atoms, 648 k-points): 30 s on 4 vCPUs (AMD EPYC).", "Together these used 15 vCPU-minutes."]}}